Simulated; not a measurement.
{"formula": "Bi2Pt2O7", "space_group": "Fd-3m", "property": "point defect", "of": {"defect": "O vacancy", "site": ["O", "8a", 0.125, 0.125, 0.125]}, "method": {"name": "HSE06 supercell at one k-point, with the atoms held where r²SCAN left them after a search in PBEsol, and corrected for its size", "program": "VASP 6.6.1, with our DFT code for the band gap and the permittivities, and pydefect 0.10.1 for the correction", "known_error": "Seven anion vacancies' levels were 0.5 eV from measured ones on average."}, "notes": ["Charges from +2 to 0 were calculated, in a supercell of 88 atoms whose images lie 10.4 Å apart. There, at one mean-value k-point, away from Γ, VASP relaxed seven defect structures with PBEsol, and then, with r²SCAN, the best at each charge that the defect held. A relaxation stops, often at its first step in the second functional, once it is predicted to gain under 4 meV more in the first or 8 meV in the second, and that gain is counted. One that runs out of steps may have up to 50 meV left. The size correction (after Kumagai and Oba) uses a static permittivity of 34. Of two sites it is on the one that is lowest at a charge of +2, by 2.12 eV in PBEsol. Its other charges were started only there, and on another site its levels may differ.", "The remaining notes are on the crystal's structure and ground state.", "The ground state's two gaps alone don't show whether spin–orbit coupling has inverted the bands.", "With spin–orbit coupling a gap in r²SCAN is usually too narrow, unless the bands are inverted, so it needn't be nearer the real one than the gap without."], "caution": "Some of these results are doubtful; see the notes after them.", "structure": {"origin_choice": 2, "cell": {"a": 10.423}, "sites": [["Bi", "16c", 0, 0, 0], ["Pt", "16d", 0.5, 0.5, 0.5], ["O", "8a", 0.125, 0.125, 0.125], ["O", "48f", 0.4183, 0.125, 0.125]], "relaxed_in": "r²SCAN", "starting_structure": "a calculated one from the Materials Project"}, "values": {"host_band_gap_eV": 2.09, "stable_charges": [2, 1, 0], "further_charges_may_be_stable": true, "transition_levels": [{"charges": "+2/+1", "above_valence_band_eV": 1.71, "below_conduction_band_eV": 0.38}, {"charges": "+1/0", "above_valence_band_eV": null, "below_conduction_band_eV": null}]}, "ground_state": {"method": "r²SCAN", "program": "our DFT code", "energy_above_hull_meV_per_atom": 11, "magnetic_order": "none"}, "notes_on_the_results": {"notes": ["VASP then ran HSE06 on two of the defect's structures and on the perfect cell, with the atoms held. Those are the states that were stable in r²SCAN or might become so, and the hybrid hasn't tested any other charge. The valence-band top is the perfect cell's highest level, moved by r²SCAN's step from its k-point to the true top, and the gap of 2.1 eV is HSE06's by our DFT code. These values leave out spin–orbit coupling, which narrows the ground state's gap by 0.25 eV.", "As the Fermi level rises through the gap, the defect's charge goes from +2 to +1, then 0. (+2/+1) lies 1.71 eV above the valence-band top and 0.38 eV below the conduction-band bottom. (+1/0) isn't settled: at a charge of 0, a further electron may well be held like the one before it, but this method can't show by how much. It isn't known whether the defect can turn negative.", "Counting from the valence-band top, the study from r²SCAN's energies, in the same gap, has (+2/+1) at 1.79 eV; (+1/0) not settled. That study's energy at a charge of +1 isn't plain r²SCAN's, whose self-interaction tends to spread a carrier. The trapped electron's energy is taken from its orbital, as calculated in the same structure without that carrier. Not all of that study's levels are settled.", "At a charge of +2, its 4 nearest Bi (at first 2.26 Å away) move about 0.1 Å inwards. At a charge of +1, with one unpaired electron and 57% of the atoms' spin on one Pt, its 4 nearest Bi (at first 2.26 Å away) move about 0.1 Å inwards.", "The remaining notes are on the crystal's structure and ground state.", "In our tests on compounds of Rh, Ir, Pd, Pt or Au with oxygen or a halogen, so narrow a gap in r²SCAN was typically 45 to 65% narrower than HSE06's, which may itself be too wide."]}, "run_times": {"this_property": ["Our DFT code, HSE06 single point (22 atoms, 4×4×4 k-mesh): 23 s on 16 vCPUs (AMD EPYC).", "Our DFT code, r²SCAN single point with band energies (22 atoms, 4×4×4 k-mesh, bands at 4 k-points): 14 s on 4 vCPUs (Intel Xeon).", "Our DFT code, r²SCAN DFPT Γ-point phonons, permittivity and Born charges with their ground state (22 atoms, 5×5×5 k-mesh, further k-points of its own for the field's response): 86 s on 16 vCPUs (AMD EPYC).", "Our DFT code, r²SCAN DFPT Γ-point phonons with their ground state (22 atoms, 7×7×7 k-mesh): 2.9 min on 16 vCPUs (AMD EPYC).", "pydefect, finite-size charge corrections, 10 runs: 1 to 7 s each on 4 vCPUs, summing to 25 s.", "Its runs, timed or not, include those on the perfect crystal, and the semilocal search for the defect's structures."]}}